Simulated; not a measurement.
{"formula": "Sr2AgAuO4", "space_group": "C2/m", "property": "Seebeck coefficient against doping and temperature", "of": {"carriers": "electrons"}, "method": {"name": "Boltzmann equation at a constant relaxation time, on HSE06's bands with spin–orbit coupling, as our own script fitted them to its levels and r²SCAN's", "program": "The DFT code and BoltzTraP2 26.3.1", "known_error": "In our only tests with gaps over 1 eV in r²SCAN, on three oxides and TiCoSb, whose gaps reach 2.2 eV, it fell short of all 14 measured coefficients, typically by a third."}, "notes": ["BoltzTraP2 interpolated the bands from 624 k-points that symmetry leaves distinct, and misses further points near the edges by about 3 meV.", "Each mass is that of one parabolic band with as many electrons and the same conductivity or Seebeck coefficient.", "The values without an axis are for grains of all orientations side by side. In so low a symmetry the axes are the conductivity's principal ones, which are found anew at each doping and temperature.", "While one sign of carrier conducts, the coefficient depends on how the relaxation time changes with energy, and not on its length. The second set of values has scattering in proportion to the density of states, which in doped crystals missed measurements by more, nearly always falling short, and sometimes had the wrong sign.", "Doping only moves the Fermi level in the static crystal's bands, which is crude at 10²¹ per cm³. Phonon drag and polarons are left out, and whether the crystal can be so doped or so heated isn't calculated.", "The remaining notes are on the crystal's structure and ground state.", "r²SCAN puts Cu's and Ag's filled d levels too high, so such a compound's gap is typically 0.8 to 1.5 eV too narrow, and can close."], "caution": "Some of these results are doubtful; see the notes after them.", "values": {"net_doping_per_cm3": [1e+18, 1e+19, 1e+20, 1e+21], "seebeck_coefficient_microvolt_per_K": {"300 K": [-613, -415, -221, -65], "600 K": [-693, -494, -298, -119], "900 K": [-739, -541, -344, -155]}, "seebeck_coefficient_with_scattering_by_density_of_states_microvolt_per_K": {"300 K": [-578, -382, -196, -40], "600 K": [-660, -462, -266, -86], "900 K": [-702, -504, -307, -120]}, "seebeck_coefficient_by_axis_microvolt_per_K": {"best conducting": {"300 K": [-611, -413, -219, -63], "600 K": [-689, -491, -294, -117], "900 K": [-736, -538, -341, -153]}, "second": {"300 K": [-642, -444, -248, -75], "600 K": [-717, -519, -321, -131], "900 K": [-757, -558, -360, -164]}, "third": {"300 K": [-575, -377, -185, -44], "600 K": [-656, -458, -262, -99], "900 K": [-711, -513, -317, -142]}}, "conductivity_over_relaxation_time_1e18_per_ohm_m_s": {"300 K": [0.025, 0.25, 2.5, 25], "600 K": [0.025, 0.25, 2.5, 25], "900 K": [0.025, 0.24, 2.4, 24]}, "conductivity_over_relaxation_time_by_axis_1e18_per_ohm_m_s": {"best conducting": {"300 K": [0.056, 0.56, 5.5, 54], "600 K": [0.055, 0.55, 5.4, 53], "900 K": [0.053, 0.53, 5.3, 52]}, "second": {"300 K": [0.012, 0.12, 1.2, 17], "600 K": [0.015, 0.15, 1.5, 18], "900 K": [0.016, 0.16, 1.6, 17]}, "third": {"300 K": [0.0066, 0.065, 0.59, 3.6], "600 K": [0.0048, 0.048, 0.46, 3.5], "900 K": [0.0041, 0.041, 0.4, 3.4]}}, "fermi_level_above_the_conduction_band_bottom_eV": {"300 K": [-0.12, -0.06, 0.01, 0.15], "600 K": [-0.29, -0.17, -0.05, 0.14], "900 K": [-0.48, -0.3, -0.12, 0.11]}, "conductivity_mass_in_electron_masses": {"300 K": [1.1, 1.1, 1.1, 1.1], "600 K": [1.1, 1.1, 1.1, 1.1], "900 K": [1.1, 1.1, 1.2, 1.2]}, "seebeck_mass_in_electron_masses": {"300 K": [2.5, 2.5, 2.5, 2.2], "600 K": [2.3, 2.3, 2.3, 2.2], "900 K": [2.2, 2.2, 2.2, 2.1]}, "highest_power_factor_over_relaxation_time_1e10_W_per_m_K2_s": {"300 K": 14, "600 K": 36, "900 K": 59}, "doping_at_that_power_factor_per_cm3": {"300 K": 3e+20, "600 K": 8e+20, "900 K": 1e+21}, "seebeck_coefficient_at_that_power_factor_microvolt_per_K": {"300 K": -149, "600 K": -137, "900 K": -155}, "gap_of_these_bands_eV": 2.63}, "structure": {"cell": {"a": 7.261, "b": 9.529, "c": 3.612, "beta": 91.42}, "sites": [["Ag", "2a", 0, 0, 0], ["Sr", "4f", 0.25, 0.25, 0.5], ["Au", "2b", 0, 0.5, 0], ["O", "4g", 0, 0.2855, 0], ["O", "4i", 0.2509, 0, 0.73]], "relaxed_in": "r²SCAN", "starting_structure": "a calculated one, made by putting other elements into a structure from the Materials Project or the Crystallography Open Database and relaxing it with the learned potential PET-OMat"}, "ground_state": {"method": "r²SCAN", "program": "dft", "energy_above_hull_meV_per_atom": 22, "magnetic_order": "none"}, "notes_on_the_results": {"notes": ["The bands are r²SCAN's, corrected by a fit to HSE06's own levels at 65 k-points. Near the edges the fit misses a point that is left out of it by about 10 meV, on average.", "The bands have a gap of 2.63 eV, against a gap of 1.73 eV in r²SCAN with spin–orbit coupling.", "Within 0.3 eV of their bottom, the conduction bands have minima at a point near k = (0.08, 1, −0.14) (2 valleys). Here k is in the reciprocal axes of the conventional cell. Valleys with a barrier of under 15 meV between them count as one.", "The highest power factor is sought among the dopings of 10¹⁷ to 10²¹ per cm³ that give the coefficient the carriers' own sign, and leave the Fermi level within 0.5 eV of the gap. At 900 K it is still rising at one of those limits."]}, "run_times": {"this_property": ["r²SCAN+SOC single point with band energies, 8 runs (8 atoms, 80 k-points): from 6 s (bands at 24 k-points) to 22 s (bands at 149 k-points) on 16 vCPUs (AMD EPYC), summing to 2.0 min.", "Gaussian-process model of a hybrid's correction to the bands, 4 runs: 2 s each on 4 vCPUs (AMD EPYC), summing to 8 s.", "HSE06+SOC single point with band energies, 3 runs (8 atoms, 45 k-points, light settings): from 31 s (bands at 15 k-points) to 49 s (bands at 19 k-points) on 16 vCPUs (AMD EPYC), summing to 2.0 min.", "BoltzTraP2, band interpolation and Boltzmann transport (8 atoms, 5 bands, 624 irreducible k-points): 8 s on 4 vCPUs (AMD EPYC).", "BoltzTraP2, band interpolation and search for valleys (8 atoms, 5 bands, 624 irreducible k-points): 6 s on 4 vCPUs (AMD EPYC).", "Together these used 67 vCPU-minutes."]}}